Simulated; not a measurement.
{"material": "Pt(111) on B₂O₃(01−11) (trigonal boria structure)", "family": "metal films on oxides and halides", "design": {"metal": "Pt(111)", "substrate": "B2O3(01-11)"}, "interface": "Pt(111) on B₂O₃(01−11) (trigonal boria structure)", "metal_structure": "fcc", "model": "A clean film on a clean face, at 0 K. It is strained to a common cell with at least six of its atoms to a layer, and never to a smaller one or a multiple of that, even where the two lattices match, so it usually meets the face at many different sites. The work of adhesion is the work to part them, or twice the metal's surface energy if that is less. The contact angle follows from it by the Young–Dupré equation.", "method": "r²SCAN+rVV10 with PAW at 450 eV, in the DFT code. The learned potential PET-MAD searched for the face's reconstruction and the film's placing, and DFT relaxed the lowest that it found, with the ceramic's lower half held and the film's outer layers rigid. There is no dipole correction. Each material's crystal and surface energy, and an insulator's band edges, were calculated once beforehand, and aren't among this design's timed runs.", "check_against_measurements": {"summary": "The work of adhesion was compared with published wetting, mostly read at second hand (Harding 1970, Ogino 1973, Li 1992, Gladkikh 2015, and others). Nearly all is of liquid drops, whose works were divided by 0.78, the median ratio of the liquids' measured tensions to the calculated surface energies. On 46 pairs, changes were 0.73 J/m² off, against 0.84 for predicting none, but changes of substrate alone were no better than predicting none, and Fe, Co and Ni on silica came out about 1 J/m² too low. So the least change is supported only for a change of metal. A single contact angle, fitted to all pairs, does better, at 0.60. Pairs that reacted in the laboratory were left out, though some are allowed here, such as Ti on MgO. The angle was not scored, and the height and the barrier are unchecked. Three pairs that were found later, on Y₂O₃ and BaTiO₃, were missed by 0.4 to 0.6 J/m², and leave those figures nearly as they are. Only 16 of the listed crystals were compared, so the rest are unchecked, as are films of Sb, Bi and compounds.", "properties": {"work of adhesion": {"bar": "missed, with an error in a change of 0.73 J/m² where at most 0.45 was allowed, and 73% of signs right where 80% were needed", "least_change_taken_as_resolved": "0.8 J/m²"}}, "failed": {"a work of adhesion's change between two substrates": "an error in a change of 0.68 J/m², against a bar of 0.45 and 0.60 for predicting no change"}}, "work_of_adhesion_J_per_m2": 0.4, "work_to_part_J_per_m2": 0.4, "work_to_part_before_sides_relax_J_per_m2": 0.42, "work_to_part_by_PET_MAD_J_per_m2": 0.12, "given_back_as_sides_relax_J_per_m2": {"film": 0.01, "ceramic": 0.01}, "contact_angle_degrees": 144, "metal_surface_energy_J_per_m2": 2.1, "ceramic_surface_energy_mean_of_both_faces_J_per_m2": 0.57, "first_layer_above_highest_ceramic_atom_angstrom": 2.68, "first_layer_to_nearest_ceramic_atom": {"Pt–O": {"least_angstrom": 2.68, "mean_angstrom": 3.32, "film_atoms": 18, "film_atoms_near_the_least": 1, "near_means_within_angstrom": 0.35}, "Pt–B": {"least_angstrom": 3.2, "mean_angstrom": 3.69, "film_atoms": 18, "film_atoms_near_the_least": 4, "near_means_within_angstrom": 0.35}}, "in_the_top_angstrom_of_a_cell_of_the_bare_face": "4 O and 3 B", "area_angstrom2": 117.2, "film_principal_strains": [0.0238, -0.0471], "angle_as_laid_between_film_shortest_in_plane_bond_and_face_shortest_repeat_degrees": 10.3, "k_mesh": [3, 2, 1], "electron_barrier_with_HSE06_edges_eV": 4.2, "ceramic_HSE06_gap_on_its_mesh_eV": 8.53, "barrier_range_over_the_middle_atoms_eV": 0.33, "barrier_definition": "The bulk's HSE06 conduction edge, lined up on the electrostatic potential at the slab's middle atoms, less the slab's r²SCAN+rVV10 Fermi level. The range is the span of those atoms' line-ups. That span is between single sites of a thin, relaxed slab, and isn't the mean's error. In 173 test designs the innermost atoms alone moved the mean by at most about 0.25 eV.", "bulk_HSE06_and_r2SCAN_edges_seconds_on_16_CPUs": 144, "crystals": ["B₂O₃ is indexed in P3121, with a = 4.324 Å, c = 8.221 Å, as DFT relaxed it. It started from the Crystallography Open Database's entry 1510796, which PET-MAD relaxed first."], "structure_relaxed_by_PET_MAD": {"cell_angstrom": [[2.162, 9.034, 0.0], [-12.971, 0.0, 0.0], [0.0, 0.0, 29.978]], "elements": ["O", "O", "O", "B", "B", "B", "O", "O", "O", "O", "O", "O", "B", "B", "B", "O", "O", "O", "B", "B", "B", "O", "O", "O", "B", "B", "B", "O", "O", "O", "B", "B", "B", "O", "O", "O", "O", "O", "O", "B", "B", "B", "O", "O", "O", "O", "O", "O", "B", "B", "B", "O", "O", "O", "O", "O", "O", "B", "B", "B", "O", "O", "O", "B", "B", "B", "O", "O", "O", "B", "B", "B", "O", "O", "O", "B", "B", "B", "O", "O", "O", "O", "O", "O", "B", "B", "B", "O", "O", "O", "O", "O", "O", "B", "B", "B", "O", "O", "O", "O", "O", "O", "B", "B", "B", "O", "O", "O", "B", "B", "B", "O", "O", "O", "B", "B", "B", "O", "O", "O", "B", "B", "B", "O", "O", "O", "O", "O", "O", "B", "B", "B", "O", "O", "O", "Pt", "Pt", "Pt", "Pt", "Pt", "Pt", "Pt", "Pt", "Pt", "Pt", "Pt", "Pt", "Pt", "Pt", "Pt", "Pt", "Pt", "Pt", "Pt", "Pt", "Pt", "Pt", "Pt", "Pt", "Pt", "Pt", "Pt", "Pt", "Pt", "Pt", "Pt", "Pt", "Pt", "Pt", "Pt", "Pt", "Pt", "Pt", "Pt", "Pt", "Pt", "Pt", "Pt", "Pt", "Pt", "Pt", "Pt", "Pt", "Pt", "Pt", "Pt", "Pt", "Pt", "Pt", "Pt", "Pt", "Pt", "Pt", "Pt", "Pt", "Pt", "Pt", "Pt", "Pt", "Pt", "Pt", "Pt", "Pt", "Pt", "Pt", "Pt", "Pt"], "positions_angstrom": [[-6.876, 1.654, 5.5], [-2.552, 1.654, 5.5], [-11.2, 1.654, 5.5], [-6.295, 0.506, 5.929], [-1.971, 0.506, 5.929], [-10.619, 0.506, 5.929], [-9.105, 8.329, 5.776], [-4.781, 8.329, 5.776], [-0.458, 8.329, 5.776], [-8.33, 3.383, 6.043], [-4.006, 3.383, 6.043], [0.318, 3.383, 6.043], [-7.436, 2.461, 6.46], [-3.112, 2.461, 6.46], [-11.76, 2.461, 6.46], [-5.858, 4.724, 6.381], [-1.534, 4.724, 6.381], [-10.182, 4.724, 6.381], [-8.817, 4.572, 6.436], [-4.493, 4.572, 6.436], [-0.169, 4.572, 6.436], [-5.186, 0.568, 6.755], [-0.862, 0.568, 6.755], [-9.51, 0.568, 6.755], [-6.646, 5.764, 6.763], [-2.322, 5.764, 6.763], [-10.969, 5.764, 6.763], [-8.018, 5.652, 6.752], [-3.695, 5.652, 6.752], [0.629, 5.652, 6.752], [-9.37, 7.736, 6.985], [-5.046, 7.736, 6.985], [-0.722, 7.736, 6.985], [-6.144, 6.954, 7.182], [-1.82, 6.954, 7.182], [-10.468, 6.954, 7.182], [-7.13, 2.213, 7.79], [-2.806, 2.213, 7.79], [-11.453, 2.213, 7.79], [-5.494, 0.044, 7.98], [-1.17, 0.044, 7.98], [-9.818, 0.044, 7.98], [-8.699, 8.184, 8.108], [-4.375, 8.184, 8.108], [-0.051, 8.184, 8.108], [-8.79, 3.432, 8.932], [-4.467, 3.432, 8.932], [-0.143, 3.432, 8.932], [-7.719, 2.578, 8.971], [-3.395, 2.578, 8.971], [-12.043, 2.578, 8.971], [-4.79, 0.453, 9.068], [-0.466, 0.453, 9.068], [-9.113, 0.453, 9.068], [-6.159, 4.891, 9.532], [-1.835, 4.891, 9.532], [-10.483, 4.891, 9.532], [-9.447, 4.095, 9.93], [-5.123, 4.095, 9.93], [-0.8, 4.095, 9.93], [-8.012, 6.233, 9.938], [-3.688, 6.233, 9.938], [0.635, 6.233, 9.938], [-6.65, 6.078, 9.995], [-2.326, 6.078, 9.995], [-10.973, 6.078, 9.995], [-7.139, 2.162, 10.154], [-2.815, 2.162, 10.154], [-11.463, 2.162, 10.154], [-8.81, 7.298, 10.263], [-4.486, 7.298, 10.263], [-0.162, 7.298, 10.263], [-10.173, 7.141, 10.33], [-5.85, 7.141, 10.33], [-1.525, 7.141, 10.331], [-5.094, 0.198, 10.387], [-0.768, 0.197, 10.387], [-9.418, 0.198, 10.387], [-8.306, 8.458, 10.789], [-3.984, 8.458, 10.788], [0.342, 8.458, 10.789], [-9.112, 3.88, 11.243], [-4.782, 3.888, 11.24], [-0.461, 3.885, 11.242], [-7.696, 1.715, 11.33], [-3.371, 1.714, 11.329], [-12.02, 1.717, 11.334], [-8.758, 0.859, 11.384], [-4.433, 0.857, 11.383], [-0.106, 0.855, 11.385], [-6.5, 5.203, 12.253], [-2.18, 5.2, 12.251], [-10.83, 5.195, 12.251], [-5.465, 4.293, 12.333], [-1.148, 4.287, 12.335], [-9.799, 4.282, 12.336], [-7.097, 2.069, 12.519], [-2.772, 2.07, 12.516], [-11.432, 2.073, 12.532], [-8.268, 6.384, 13.257], [-3.948, 6.39, 13.239], [0.374, 6.386, 13.23], [-7.16, 5.608, 13.396], [-2.839, 5.617, 13.39], [-11.499, 5.603, 13.386], [-10.148, 7.657, 13.75], [-5.826, 7.662, 13.741], [-1.504, 7.659, 13.728], [-8.772, 7.552, 13.726], [-4.452, 7.555, 13.715], [-0.13, 7.554, 13.7], [-9.478, 3.726, 13.549], [-5.132, 3.733, 13.541], [-0.823, 3.732, 13.548], [-6.625, 8.747, 14.018], [-2.302, 8.746, 14.007], [2.02, 8.74, 14.018], [-7.988, 8.598, 14.107], [-3.665, 8.597, 14.098], [0.657, 8.595, 14.086], [-7.386, 1.82, 13.841], [-3.077, 1.829, 13.835], [-11.726, 1.82, 13.854], [-8.304, 0.938, 14.299], [-3.981, 0.933, 14.29], [-12.632, 0.93, 14.312], [-6.882, 4.965, 14.584], [-2.558, 4.989, 14.588], [-11.232, 4.968, 14.583], [-6.214, 3.769, 14.392], [-1.908, 3.782, 14.396], [-10.556, 3.775, 14.402], [-6.781, 2.601, 14.808], [-2.497, 2.624, 14.806], [-11.123, 2.606, 14.828], [-12.24, 5.146, 17.49], [-9.473, 4.634, 17.5], [-10.32, 7.139, 17.467], [-13.334, 0.61, 17.492], [-6.733, 4.13, 17.534], [-7.562, 6.639, 17.476], [-10.567, 0.102, 17.476], [-11.424, 2.614, 17.494], [-3.972, 3.623, 17.508], [-4.802, 6.137, 17.478], [-5.648, 8.637, 17.478], [-8.646, 2.113, 17.507], [-1.21, 3.123, 17.522], [-2.058, 5.632, 17.5], [-2.889, 8.137, 17.478], [-5.898, 1.604, 17.514], [-0.117, 7.642, 17.464], [-3.134, 1.108, 17.503], [-12.176, 3.755, 19.862], [-9.414, 3.257, 19.878], [-10.261, 5.769, 19.876], [-11.103, 8.272, 19.866], [-6.656, 2.756, 19.887], [-7.497, 5.269, 19.886], [-8.343, 7.774, 19.868], [-11.339, 1.248, 19.867], [-3.892, 2.25, 19.882], [-4.73, 4.764, 19.876], [-5.577, 7.272, 19.87], [-8.582, 0.743, 19.875], [-1.129, 1.746, 19.883], [-1.967, 4.262, 19.883], [-2.81, 6.771, 19.873], [-5.816, 0.244, 19.874], [-0.048, 6.265, 19.865], [-0.89, 8.775, 19.868], [-12.127, 2.383, 22.211], [-9.365, 1.881, 22.211], [-10.206, 4.39, 22.211], [-11.046, 6.9, 22.211], [-6.603, 1.379, 22.211], [-7.443, 3.888, 22.211], [-8.284, 6.398, 22.211], [-9.125, 8.907, 22.211], [-3.84, 0.877, 22.211], [-4.681, 3.386, 22.211], [-5.522, 5.896, 22.211], [-6.362, 8.405, 22.211], [-1.078, 0.375, 22.211], [-1.918, 2.885, 22.211], [-2.759, 5.394, 22.211], [-3.6, 7.904, 22.211], [0.003, 4.892, 22.211], [-0.837, 7.402, 22.211], [-11.407, 5.394, 24.478], [-8.644, 4.892, 24.478], [-9.485, 7.402, 24.478], [-12.488, 0.877, 24.478], [-5.882, 4.39, 24.478], [-6.723, 6.9, 24.478], [-9.725, 0.375, 24.478], [-10.566, 2.885, 24.478], [-3.12, 3.888, 24.478], [-3.96, 6.398, 24.478], [-4.801, 8.907, 24.478], [-7.804, 2.383, 24.478], [-0.357, 3.386, 24.478], [-1.198, 5.896, 24.478], [-2.038, 8.405, 24.478], [-5.041, 1.881, 24.478], [0.724, 7.904, 24.478], [-2.279, 1.379, 24.478]]}, "structure_relaxed_by_DFT": {"cell_angstrom": [[2.162, 9.034, 0.0], [-12.971, 0.0, 0.0], [0.0, 0.0, 29.978]], "elements": ["O", "O", "O", "B", "B", "B", "O", "O", "O", "O", "O", "O", "B", "B", "B", "O", "O", "O", "B", "B", "B", "O", "O", "O", "B", "B", "B", "O", "O", "O", "B", "B", "B", "O", "O", "O", "O", "O", "O", "B", "B", "B", "O", "O", "O", "O", "O", "O", "B", "B", "B", "O", "O", "O", "O", "O", "O", "B", "B", "B", "O", "O", "O", "B", "B", "B", "O", "O", "O", "B", "B", "B", "O", "O", "O", "B", "B", "B", "O", "O", "O", "O", "O", "O", "B", "B", "B", "O", "O", "O", "O", "O", "O", "B", "B", "B", "O", "O", "O", "O", "O", "O", "B", "B", "B", "O", "O", "O", "B", "B", "B", "O", "O", "O", "B", "B", "B", "O", "O", "O", "B", "B", "B", "O", "O", "O", "O", "O", "O", "B", "B", "B", "O", "O", "O", "Pt", "Pt", "Pt", "Pt", "Pt", "Pt", "Pt", "Pt", "Pt", "Pt", "Pt", "Pt", "Pt", "Pt", "Pt", "Pt", "Pt", "Pt", "Pt", "Pt", "Pt", "Pt", "Pt", "Pt", "Pt", "Pt", "Pt", "Pt", "Pt", "Pt", "Pt", "Pt", "Pt", "Pt", "Pt", "Pt", "Pt", "Pt", "Pt", "Pt", "Pt", "Pt", "Pt", "Pt", "Pt", "Pt", "Pt", "Pt", "Pt", "Pt", "Pt", "Pt", "Pt", "Pt", "Pt", "Pt", "Pt", "Pt", "Pt", "Pt", "Pt", "Pt", "Pt", "Pt", "Pt", "Pt", "Pt", "Pt", "Pt", "Pt", "Pt", "Pt"], "positions_angstrom": [[-6.876, 1.654, 5.5], [-2.552, 1.654, 5.5], [-11.2, 1.654, 5.5], [-6.295, 0.506, 5.929], [-1.971, 0.506, 5.929], [-10.619, 0.506, 5.929], [-9.105, 8.329, 5.776], [-4.781, 8.329, 5.776], [-0.458, 8.329, 5.776], [-8.33, 3.383, 6.043], [-4.006, 3.383, 6.043], [0.318, 3.383, 6.043], [-7.436, 2.461, 6.46], [-3.112, 2.461, 6.46], [-11.76, 2.461, 6.46], [-5.858, 4.724, 6.381], [-1.534, 4.724, 6.381], [-10.182, 4.724, 6.381], [-8.817, 4.572, 6.436], [-4.493, 4.572, 6.436], [-0.169, 4.572, 6.436], [-5.186, 0.568, 6.755], [-0.862, 0.568, 6.755], [-9.51, 0.568, 6.755], [-6.646, 5.764, 6.763], [-2.322, 5.764, 6.763], [-10.969, 5.764, 6.763], [-8.018, 5.652, 6.752], [-3.695, 5.652, 6.752], [0.629, 5.652, 6.752], [-9.37, 7.736, 6.985], [-5.046, 7.736, 6.985], [-0.722, 7.736, 6.985], [-6.144, 6.954, 7.182], [-1.82, 6.954, 7.182], [-10.468, 6.954, 7.182], [-7.13, 2.213, 7.79], [-2.806, 2.213, 7.79], [-11.453, 2.213, 7.79], [-5.494, 0.044, 7.98], [-1.17, 0.044, 7.98], [-9.818, 0.044, 7.98], [-8.699, 8.184, 8.108], [-4.375, 8.184, 8.108], [-0.051, 8.184, 8.108], [-8.79, 3.432, 8.932], [-4.467, 3.432, 8.932], [-0.143, 3.432, 8.932], [-7.719, 2.578, 8.971], [-3.395, 2.578, 8.971], [-12.043, 2.578, 8.971], [-4.79, 0.453, 9.068], [-0.466, 0.453, 9.068], [-9.113, 0.453, 9.068], [-6.159, 4.891, 9.532], [-1.835, 4.891, 9.532], [-10.483, 4.891, 9.532], [-9.447, 4.095, 9.93], [-5.123, 4.095, 9.93], [-0.8, 4.095, 9.93], [-8.012, 6.233, 9.938], [-3.688, 6.233, 9.938], [0.635, 6.233, 9.938], [-6.65, 6.078, 9.995], [-2.326, 6.078, 9.995], [-10.973, 6.078, 9.995], [-7.139, 2.162, 10.154], [-2.815, 2.162, 10.154], [-11.463, 2.162, 10.154], [-8.81, 7.296, 10.276], [-4.486, 7.296, 10.275], [-0.162, 7.296, 10.277], [-10.175, 7.146, 10.324], [-5.851, 7.146, 10.324], [-1.527, 7.146, 10.326], [-5.091, 0.199, 10.393], [-0.765, 0.199, 10.393], [-9.415, 0.199, 10.393], [-8.306, 8.459, 10.79], [-3.983, 8.46, 10.79], [0.342, 8.46, 10.79], [-9.106, 3.876, 11.24], [-4.774, 3.881, 11.235], [-0.455, 3.876, 11.237], [-7.691, 1.72, 11.334], [-3.367, 1.721, 11.334], [-12.016, 1.727, 11.34], [-8.752, 0.858, 11.385], [-4.427, 0.857, 11.385], [-0.101, 0.857, 11.387], [-6.493, 5.2, 12.227], [-2.174, 5.196, 12.227], [-10.823, 5.203, 12.221], [-5.452, 4.299, 12.334], [-1.137, 4.292, 12.335], [-9.791, 4.294, 12.336], [-7.086, 2.08, 12.51], [-2.764, 2.086, 12.508], [-11.425, 2.093, 12.525], [-8.271, 6.394, 13.199], [-3.942, 6.406, 13.19], [0.371, 6.413, 13.163], [-7.172, 5.607, 13.362], [-2.834, 5.635, 13.363], [-11.502, 5.631, 13.348], [-10.152, 7.672, 13.69], [-5.828, 7.671, 13.69], [-1.508, 7.687, 13.662], [-8.778, 7.561, 13.674], [-4.454, 7.572, 13.662], [-0.134, 7.577, 13.65], [-9.476, 3.757, 13.557], [-5.12, 3.758, 13.547], [-0.808, 3.755, 13.552], [-6.628, 8.756, 13.985], [-2.306, 8.771, 13.966], [2.02, 8.757, 13.985], [-7.992, 8.604, 14.06], [-3.671, 8.623, 14.033], [0.655, 8.613, 14.047], [-7.38, 1.823, 13.834], [-3.076, 1.851, 13.832], [-11.728, 1.846, 13.852], [-8.31, 0.945, 14.268], [-3.982, 0.954, 14.273], [-12.629, 0.942, 14.29], [-6.914, 4.963, 14.543], [-2.553, 5.026, 14.559], [-11.249, 5.009, 14.544], [-6.215, 3.781, 14.388], [-1.898, 3.816, 14.4], [-10.562, 3.818, 14.406], [-6.774, 2.604, 14.788], [-2.506, 2.659, 14.786], [-11.148, 2.648, 14.816], [-12.228, 5.141, 17.488], [-9.447, 4.635, 17.487], [-10.308, 7.138, 17.472], [-13.329, 0.607, 17.489], [-6.706, 4.134, 17.533], [-7.546, 6.64, 17.482], [-10.552, 0.104, 17.484], [-11.407, 2.612, 17.485], [-3.952, 3.627, 17.505], [-4.78, 6.14, 17.478], [-5.63, 8.642, 17.479], [-8.635, 2.116, 17.506], [-1.175, 3.128, 17.513], [-2.028, 5.636, 17.49], [-2.868, 8.139, 17.474], [-5.876, 1.609, 17.509], [-0.104, 7.642, 17.47], [-3.114, 1.112, 17.504], [-12.18, 3.752, 19.843], [-9.422, 3.253, 19.849], [-10.269, 5.76, 19.846], [-11.112, 8.266, 19.844], [-6.657, 2.749, 19.865], [-7.505, 5.265, 19.864], [-8.352, 7.768, 19.85], [-11.348, 1.244, 19.844], [-3.894, 2.249, 19.857], [-4.738, 4.761, 19.852], [-5.585, 7.265, 19.846], [-8.588, 0.74, 19.85], [-1.136, 1.742, 19.857], [-1.97, 4.259, 19.854], [-2.819, 6.764, 19.848], [-5.824, 0.237, 19.851], [-0.056, 6.261, 19.848], [-0.901, 8.768, 19.848], [-12.136, 2.381, 22.168], [-9.374, 1.879, 22.168], [-10.214, 4.388, 22.168], [-11.055, 6.898, 22.168], [-6.611, 1.377, 22.168], [-7.452, 3.886, 22.168], [-8.293, 6.396, 22.168], [-9.133, 8.905, 22.168], [-3.849, 0.875, 22.168], [-4.689, 3.384, 22.168], [-5.53, 5.894, 22.168], [-6.371, 8.403, 22.168], [-1.086, 0.373, 22.168], [-1.927, 2.882, 22.168], [-2.768, 5.392, 22.168], [-3.608, 7.901, 22.168], [-0.005, 4.89, 22.168], [-0.846, 7.4, 22.168], [-11.415, 5.392, 24.434], [-8.653, 4.89, 24.434], [-9.494, 7.4, 24.434], [-12.496, 0.875, 24.434], [-5.89, 4.388, 24.434], [-6.731, 6.898, 24.434], [-9.734, 0.373, 24.434], [-10.575, 2.882, 24.434], [-3.128, 3.886, 24.434], [-3.969, 6.396, 24.434], [-4.81, 8.905, 24.434], [-7.812, 2.381, 24.434], [-0.366, 3.384, 24.434], [-1.206, 5.894, 24.434], [-2.047, 8.403, 24.434], [-5.05, 1.879, 24.434], [0.715, 7.902, 24.434], [-2.287, 1.377, 24.434]]}, "run_times": ["search of a film's placings with PET-MAD (207 atoms): 180 s on 16 vCPUs (AMD EPYC).", "r²SCAN+rVV10 relaxation of a slab, 5 runs (72 to 207 atoms): 107 to 440 s each on 16 vCPUs (AMD EPYC).", "r²SCAN+rVV10 levels of a slab (207 atoms): 176 s on 16 vCPUs (AMD EPYC)."]}